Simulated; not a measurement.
{"formula": "MnGa2Br8", "space_group": "C2/m", "property": "band gap", "method": {"name": "HSE06, without phonons or spin–orbit coupling", "program": "dft", "known_error": "We have no test on such magnets, and in our tests on 44 magnetic insulators of 3d metals HSE06 missed the measured gap by 0.7 eV on average."}, "notes": ["Whether the gap is direct is judged in the zone of the magnetic cell, which is twice as large as the crystal's primitive cell and folds its bands.", "Excitations within a partly filled d shell can absorb light far below this gap.", "The remaining notes are on the crystal's structure and ground state.", "r²SCAN+U+rVV10 can choose the wrong magnetic order, or give one to a crystal that really has none."], "caution": "The crystal's structure or ground state is in some doubt; see the notes after the results.", "structure": {"cell": {"a": 13.345, "b": 8.035, "c": 6.313, "beta": 92.99}, "sites": [["Mn", "2a", 0, 0, 0], ["Ga", "4i", 0.1782, 0, 0.6226], ["Br", "4i", 0.1747, 0, 0.2501], ["Br", "4i", 0.3428, 0, 0.7418], ["Br", "8j", 0.086, 0.2267, 0.7558]], "relaxed_in": "r²SCAN+U+rVV10 (U = 1.7 eV on Mn)", "starting_structure": "a calculated one from the Open Quantum Materials Database"}, "values": {"band_gap_eV": 3.97, "gap_type": "direct", "least_direct_gap_eV": 3.97, "sizes_of_the_largest_moments_within_atomic_spheres_μB": {"Mn": 4.56}}, "ground_state": {"method": "r²SCAN+U+rVV10", "program": "dft", "energy_above_hull_meV_per_atom": 0, "band_gap_eV": 3.22, "magnetic_order": "antiferromagnetic"}, "notes_on_the_results": {"notes": ["The remaining notes are on the crystal's structure and ground state.", "The crystal's relaxation moved far from the starting structure."]}, "run_times": {"this_property": ["HSE06 single point with band energies (22 atoms, 12 k-points, bands at 5 k-points, spin-polarised): 33 s on 32 vCPUs (AMD EPYC)."]}}